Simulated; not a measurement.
{"formula": "Ti3V2Ga3", "space_group": "P6_3/mcm", "property": "relaxed structure and formation energy", "method": {"name": "r²SCAN", "program": "dft", "known_error": "On magnetic metals in our tests, it missed measured formation enthalpies by 0.08 eV per atom and volumes by 2% on average. Its competing phases and elements may have used any of our builds. Put on one zero, their energies agreed within 0.13 meV per atom in nine of ten, but about one magnetic run in fifty ended in another state."}, "notes": ["A learned potential took the relaxation's first steps, and DFT finished it. No distortion of lower symmetry was looked for, except any that an order of spins or orbitals brings, so the crystal may be unstable against one.", "The hull is built from a list of measured and predicted phases of these elements, in the same method. Most of those were relaxed by a learned potential and then loosely by DFT, which in a few left the potential's cell as it was.", "In our tests the cohesive energies of 22 transition metals missed by 0.4 eV per atom on average, and a compound carries its elements' errors in proportion.", "The states at the Fermi level are averaged over about 0.1 eV.", "The formation energy is relative to ω-Ti (lower in r²SCAN than its usual form), bcc V and α-Ga.", "Our list of phases has no other structure of this formula, so none was compared.", "r²SCAN can give a metal moments that are too large, or that the real one lacks, and can choose the wrong order."], "caution": "Some of these results are doubtful; see the notes after them.", "values": {"formation_energy_eV_per_atom": -0.45, "energy_above_hull_meV_per_atom": 0, "cohesive_energy_eV_per_atom": 4.44, "band_gap_eV": 0.0, "states_at_fermi_level_per_eV_per_atom": 0.36, "unenhanced_sommerfeld_coefficient_mJ_per_K2_per_mol_of_atoms": 0.85, "density_g_per_cm3": 6.1, "volume_Å3_per_atom": 15.47, "magnetic_order": "antiferromagnetic", "kind_of_order_is_decided_in_this_method": true, "net_moment_μB_per_formula_unit": 0.0, "dimensions_of_bonding": 3, "is_polar": false, "nearest_neighbours_Å": {"V–V": 2.54, "Ti–Ga": 2.61}, "neighbours": {"Ti": "5 Ga (2 at 2.61, 1 at 2.71 and 2 at 2.80 Å), 6 Ti (4 at 3.12 and 2 at 3.13 Å) and 4 V at 3.17 Å", "V": "2 V at 2.54 Å, 6 Ga at 2.62 Å and 6 Ti at 3.17 Å", "Ga": "5 Ti (2 at 2.61, 1 at 2.71 and 2 at 2.80 Å), 4 V at 2.62 Å and 2 Ga at 2.96 Å"}, "lowest_mixture_of_other_formulas": [{"formula": "Ti4VGa3", "space_group": "I4/mcm", "share_of_atoms": 0.5, "formation_energy_eV_per_atom": -0.49, "structure_is_by_analogy": true}, {"formula": "TiGa", "space_group": "P4/mmm", "share_of_atoms": 0.25, "formation_energy_eV_per_atom": -0.527, "structure_is_from": "the Materials Project"}, {"formula": "V3Ga", "space_group": "Fm-3m", "share_of_atoms": 0.25, "formation_energy_eV_per_atom": -0.278, "structure_is_from": "our own calculations"}], "energy_above_that_mixture_meV_per_atom": -4}, "structure": {"cell": {"a": 7.498, "c": 5.086}, "sites": [["Ti", "6g", 0.2409, 0, 0.25], ["V", "4d", "1/3", "2/3", 0], ["Ga", "6g", 0.6017, 0, 0.25]], "relaxed_in": "r²SCAN", "before_relaxation": {"source": "a guess, made by putting other elements into another crystal's structure, and relaxing or resizing it with learned potentials", "space_group": "P6_3/mcm", "cell": {"a": 7.485, "c": 5.044}, "sites": [["Ti", "6g", 0.2419, 0, 0.25], ["V", "4d", "1/3", "2/3", 0], ["Ga", "6g", 0.6005, 0, 0.25]]}}, "notes_on_the_results": {"notes": ["The relaxed crystal is itself among the listed phases, one built by analogy with a form of Ti₃V₂Si₃.", "In its magnetic order, a distortion shifts atoms by up to 0.02 Å, which is averaged out in the structure that is given."]}, "run_times": {"relaxation_and_ground_state": ["The learned potential PET-OMat, first guess at the structure, which DFT may not use (16 atoms): 13 s on 4 vCPUs (AMD EPYC).", "r²SCAN single point, 6 runs (16 atoms): from 12 s (45 k-points, spin-polarised) to 1.8 min (216 k-points, spin-polarised, light settings) on 4 vCPUs, summing to 3.7 min.", "r²SCAN single point, 15 runs (spin-polarised): from 7 s (16 atoms, 288 k-points, light settings) to 93 s (32 atoms, 144 k-points, light settings) on 16 vCPUs (AMD EPYC), summing to 10 min.", "r²SCAN relaxation, 5 runs (spin-polarised): from 15 s (16 atoms, 200 k-points, 5 steps) to 40 s (32 atoms, 80 k-points, 5 steps) on 16 vCPUs (AMD EPYC), summing to 1.9 min.", "r²SCAN single point with band energies (32 atoms, 180 k-points, bands at 118 k-points, spin-polarised): 93 s on 16 vCPUs (AMD EPYC).", "Together these used 3.8 vCPU-hours."]}}